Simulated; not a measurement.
{"material": "amorphous SiO₂/largely crystalline HfO₂ with an oxide layer of 75% Y and 25% W", "family": "dipole layers between amorphous silica and largely crystalline hafnia", "design": {"dopant": "Y", "codopant": "W", "share": 25}, "added_cations_1e14_per_cm2": {"W": 1.81, "Y": 5.44}, "method": "Learned potentials made this structure. NEP89 quenched the two films, and PET-MAD relaxed them, and then, with every mass set to 25 u, melted the middle of the stack at 5000 K, held it at 3200 K for 4.5 ps, cooled it to 1400 K in 9 ps and then to 100 K, and relaxed it. r²SCAN at 500 eV (PAW, Γ point, dipole correction) then relaxed it for up to 12 steps, towards 0.12 eV/Å. Atoms tagged 0 stayed where the potentials put them, and those tagged 2 moved as one body. The undoped stacks' and crystalline oxides' values were calculated beforehand in the DFT code, with the same PAW files. A threshold shift is the vacuum step of a blank, which is the same stack with a layer of HfO₂, less this stack's.", "check_against_measurements": "This method missed its check: for six elements, differences between mean shifts were 0.32 V off, where 0.25 was allowed and predicting no change gives 0.44. That supports a large change's direction, and not its size. The other quantities are unchecked. No measured shift was compared for W. Measured with Y alone, in other stacks: −0.14 V for 0.1 nm of its oxide, and −0.22 V for 0.7 nm (Zheng et al., IEEE Transactions on Electron Devices, 2022).", "limits": "There is no silicon channel, gate metal or fixed charge, and the layer was put at the interface by hand. The potentials have no explicit long-range electrostatics. PET-MAD's energies favour large dipoles more than r²SCAN's do, so it probably exaggerates differences between layers. The slab's free faces can set its gap. The melt's height is fixed by an assumed volume for each oxide, which the added thickness mostly repeats.", "note": "This is one small glass. Its step scatters from glass to glass by 0.6 to 1.2 V, depending on the layer, so only the mean of many is a prediction. A state's shares are as the DFT code divides it among the atoms, and another division would give other shares.", "zero_of_the_shifts": "The blank only adds HfO₂ to HfO₂, which should shift nothing, yet its vacuum step lies 0.26 ± 0.05 V from that of the stack with no layer, for an unknown cause. So the zero of these shifts is unsure by about that much, and those from the blank were mostly more negative than the measured ones.", "threshold_shift_of_all_cells_V": {"mean": -0.401, "standard_error": 0.072, "cells": 128, "mean_from_the_stack_with_no_layer": -0.137}, "r2SCAN": {"vacuum_step_hafnia_less_silica_eV": -2.292, "slab_gap_eV": 3.118, "highest_filled_state_shares": {"O": 0.96, "Si": 0.02, "Hf": 0.01, "Y": 0.02, "W": 0.0}, "lowest_empty_state_shares": {"O": 0.38, "Si": 0.0, "Hf": 0.11, "Y": 0.02, "W": 0.49}, "threshold_shift_V": 1.147, "largest_force_left_eV_per_angstrom": 0.111, "dopants": {"W": {"effective_coordination_number": 4.38, "oxygen_bond_angstrom": 1.834, "share_of_its_oxygens_on_Si": 0.1, "share_of_its_oxygens_on_Hf": 0.5}, "Y": {"effective_coordination_number": 5.41, "oxygen_bond_angstrom": 2.265, "share_of_its_oxygens_on_Si": 0.32, "share_of_its_oxygens_on_Hf": 0.52}}, "Si_O_Si_bridges": 43, "oxygens_on_one_Si": 10, "O_O_bonds": 0}, "structure_from_the_learned_potentials": {"cell_angstrom": [10.5, 10.5, 30.0], "elements": "O O O O O O O O O Si O O Si Si O Si Si Si O O O O O O O Si O O O O O Si O O O O O O O O O O Si Si Si O Si O O O Si O O O Si Si O O Si Si Si O Si O Si Si O O Si O Si Si O Hf O O Hf Hf Hf O O Hf Hf O O O O Hf O O O O Hf Hf Hf Hf Hf O O O O Hf Hf O O O Hf O Hf O O O Hf Hf O O Hf O O Hf O Hf O O O Hf Hf O O O O O O Hf O O O O O O O O O O Y O O O O O Y Y Y O O W Y W Y O O O O O O O O", "tags": "01101110110101000101001000100111001000011100110111111101000100000100111121112212122111121122111111222112222212221121222222121221111122122212111111111111111111111111111", "positions_angstrom": [[2.528, 2.356, 7.969], [3.63, 7.131, 16.453], [8.743, 10.063, 10.876], [9.384, 2.866, 5.696], [1.936, 1.931, 12.454], [0.139, 3.759, 11.843], [10.047, 9.257, 13.104], [5.701, 1.542, 8.354], [3.787, 2.154, 10.31], [1.559, 7.578, 10.184], [9.777, 0.232, 5.965], [1.199, 6.161, 11.001], [1.121, 2.605, 8.743], [8.994, 10.253, 12.469], [4.651, 5.591, 5.426], [5.046, 5.304, 8.58], [5.757, 1.38, 6.741], [9.121, 8.933, 9.82], [10.267, 6.33, 7.781], [6.241, 2.089, 11.017], [6.161, 8.542, 8.083], [0.676, 4.146, 8.586], [4.945, 8.615, 12.839], [8.3, 8.687, 6.414], [2.06, 7.514, 8.567], [2.782, 2.344, 6.35], [3.75, 0.156, 11.91], [6.246, 7.569, 5.64], [6.214, 5.723, 7.548], [9.229, 6.877, 15.028], [0.072, 8.262, 10.22], [10.301, 5.269, 11.376], [2.756, 3.814, 5.662], [6.211, 10.37, 6.267], [6.739, 4.231, 12.602], [10.495, 1.789, 7.901], [9.468, 9.701, 8.42], [2.093, 6.323, 6.257], [4.251, 1.66, 6.128], [2.759, 8.322, 11.045], [0.904, 1.955, 10.196], [7.799, 7.907, 9.866], [6.706, 8.83, 6.586], [8.045, 3.649, 6.282], [4.148, 9.131, 11.536], [4.367, 2.778, 12.791], [3.29, 5.213, 6.245], [6.717, 7.315, 14.118], [9.757, 1.276, 12.386], [5.24, 6.572, 9.626], [3.425, 1.735, 11.85], [5.444, 3.968, 9.378], [5.29, 9.032, 10.388], [9.544, 5.95, 12.603], [1.117, 7.121, 7.295], [6.14, 2.766, 12.529], [1.428, 1.684, 5.701], [7.371, 4.934, 5.454], [9.78, 4.975, 8.548], [0.468, 2.176, 11.762], [6.162, 5.963, 5.943], [6.855, 2.518, 6.306], [9.676, 9.382, 6.849], [8.59, 4.231, 7.722], [10.389, 1.69, 6.269], [6.164, 7.947, 9.555], [3.717, 4.89, 7.775], [0.492, 8.458, 6.604], [6.302, 8.844, 13.764], [9.344, 5.252, 10.059], [5.306, 2.395, 9.71], [1.611, 4.903, 16.13], [3.584, 9.152, 24.574], [3.532, 4.559, 18.86], [0.074, 2.868, 20.775], [5.24, 5.735, 18.637], [1.835, 2.752, 24.144], [1.835, 8.001, 24.141], [3.96, 3.754, 14.851], [7.087, 6.711, 24.51], [4.856, 3.165, 19.289], [3.584, 5.336, 23.043], [5.335, 8.0, 24.142], [1.868, 10.452, 19.18], [8.76, 8.22, 18.656], [7.228, 2.894, 20.413], [7.041, 5.672, 20.805], [0.088, 0.087, 23.043], [3.19, 9.61, 17.146], [1.975, 4.27, 14.689], [0.083, 3.902, 24.567], [5.334, 9.467, 22.754], [1.717, 1.516, 20.477], [5.55, 1.736, 20.458], [5.402, 6.916, 20.292], [10.471, 9.646, 18.961], [0.228, 4.224, 19.214], [7.09, 8.145, 20.595], [0.086, 6.713, 24.51], [3.586, 1.462, 24.516], [1.836, 4.216, 22.752], [7.112, 9.565, 19.119], [3.813, 9.748, 19.056], [8.837, 9.471, 22.75], [1.837, 1.489, 22.562], [8.838, 6.742, 22.556], [8.835, 2.75, 24.137], [0.086, 9.154, 24.568], [8.873, 1.795, 20.51], [7.082, 3.9, 24.563], [5.332, 1.488, 22.556], [7.086, 1.461, 24.507], [8.794, 6.903, 20.41], [1.807, 6.922, 20.521], [5.335, 6.739, 22.558], [7.5, 5.755, 16.757], [5.333, 2.75, 24.137], [8.834, 4.219, 22.749], [8.84, 1.491, 22.554], [0.084, 5.336, 23.042], [1.838, 6.738, 22.558], [7.085, 0.084, 23.041], [0.07, 0.312, 20.896], [3.585, 3.903, 24.57], [5.472, 8.366, 18.601], [7.084, 5.336, 23.042], [3.585, 0.085, 23.047], [0.124, 5.565, 20.947], [7.054, 0.318, 20.928], [3.466, 8.146, 20.246], [5.365, 5.078, 15.124], [3.653, 0.661, 20.822], [1.838, 9.464, 22.75], [8.836, 8.003, 24.138], [2.074, 3.106, 19.281], [3.585, 6.711, 24.514], [0.085, 1.461, 24.514], [5.332, 4.217, 22.747], [3.624, 5.58, 20.823], [7.086, 9.152, 24.567], [7.115, 2.408, 17.36], [8.922, 1.856, 15.51], [3.046, 4.53, 16.876], [9.044, 5.469, 18.987], [6.106, 1.044, 15.663], [10.404, 0.462, 17.35], [6.558, 1.864, 13.766], [0.324, 4.51, 17.056], [7.642, 10.39, 17.053], [5.786, 9.365, 15.218], [7.672, 5.433, 14.152], [9.584, 6.609, 17.041], [5.783, 7.033, 16.255], [1.74, 5.738, 18.938], [5.467, 0.407, 18.912], [2.262, 8.254, 16.349], [0.25, 7.418, 13.74], [8.792, 1.376, 17.155], [7.058, 4.266, 18.501], [4.318, 2.166, 15.785], [1.255, 6.499, 15.836], [1.933, 8.784, 14.721], [0.179, 8.083, 20.367], [9.34, 2.744, 18.562], [8.77, 0.299, 19.19], [0.811, 8.308, 17.564], [7.498, 9.821, 13.142]]}, "structure_after_r2SCAN": {"cell_angstrom": [10.5, 10.5, 30.0], "elements": "O O O O O O O O O Si O O Si Si O Si Si Si O O O O O O O Si O O O O O Si O O O O O O O O O O Si Si Si O Si O O O Si O O O Si Si O O Si Si Si O Si O Si Si O O Si O Si Si O Hf O O Hf Hf Hf O O Hf Hf O O O O Hf O O O O Hf Hf Hf Hf Hf O O O O Hf Hf O O O Hf O Hf O O O Hf Hf O O Hf O O Hf O Hf O O O Hf Hf O O O O O O Hf O O O O O O O O O O Y O O O O O Y Y Y O O W Y W Y O O O O O O O O", "tags": "01101110110101000101001000100111001000011100110111111101000100000100111121112212122111121122111111222112222212221121222222121221111122122212111111111111111111111111111", "positions_angstrom": [[2.528, 2.356, 7.969], [4.077, 7.327, 16.068], [8.837, 10.161, 10.82], [9.384, 2.866, 5.696], [2.044, 2.009, 12.457], [0.283, 3.834, 11.82], [10.246, 9.452, 12.986], [5.701, 1.542, 8.354], [3.873, 2.182, 10.333], [1.612, 7.627, 10.168], [9.777, 0.232, 5.965], [1.299, 6.196, 10.952], [1.121, 2.605, 8.743], [9.12, 10.387, 12.397], [4.651, 5.591, 5.426], [5.046, 5.304, 8.58], [5.757, 1.38, 6.741], [9.151, 8.962, 9.827], [10.267, 6.33, 7.781], [6.373, 2.101, 10.971], [6.161, 8.542, 8.083], [0.676, 4.146, 8.586], [5.076, 8.707, 12.852], [8.3, 8.687, 6.414], [2.06, 7.514, 8.567], [2.782, 2.344, 6.35], [3.806, 0.187, 11.924], [6.246, 7.569, 5.64], [6.214, 5.723, 7.548], [9.567, 7.214, 14.812], [0.108, 8.282, 10.242], [10.413, 5.314, 11.328], [2.756, 3.814, 5.662], [6.211, 10.37, 6.267], [6.892, 4.232, 12.6], [10.495, 1.789, 7.901], [9.468, 9.701, 8.42], [2.093, 6.323, 6.257], [4.251, 1.66, 6.128], [2.792, 8.361, 11.085], [0.968, 1.963, 10.2], [7.816, 7.955, 9.902], [6.706, 8.83, 6.586], [8.045, 3.649, 6.282], [4.208, 9.17, 11.563], [4.56, 2.757, 12.782], [3.29, 5.213, 6.245], [6.968, 7.408, 13.958], [9.816, 1.419, 12.349], [5.254, 6.577, 9.628], [3.532, 1.775, 11.873], [5.485, 3.979, 9.37], [5.299, 9.044, 10.377], [9.713, 6.054, 12.547], [1.117, 7.121, 7.295], [6.318, 2.759, 12.486], [1.428, 1.684, 5.701], [7.371, 4.934, 5.454], [9.78, 4.975, 8.548], [0.582, 2.249, 11.76], [6.162, 5.963, 5.943], [6.855, 2.518, 6.306], [9.676, 9.382, 6.849], [8.59, 4.231, 7.722], [10.389, 1.69, 6.269], [6.181, 7.956, 9.557], [3.717, 4.89, 7.775], [0.492, 8.458, 6.604], [6.5, 8.931, 13.684], [9.383, 5.271, 10.068], [5.374, 2.408, 9.707], [2.088, 5.151, 15.804], [4.172, 9.436, 24.232], [4.09, 4.818, 18.54], [0.647, 3.119, 20.442], [5.796, 6.005, 18.302], [2.423, 3.035, 23.801], [2.424, 8.284, 23.799], [4.441, 3.878, 14.77], [7.675, 6.995, 24.168], [5.448, 3.445, 18.985], [4.172, 5.62, 22.701], [5.923, 8.283, 23.8], [2.434, 10.728, 18.836], [9.323, 8.459, 18.326], [7.807, 3.123, 20.098], [7.6, 5.933, 20.484], [0.676, 0.37, 22.701], [3.724, 9.833, 16.794], [2.475, 4.423, 14.428], [0.671, 4.186, 24.225], [5.922, 9.75, 22.412], [2.296, 1.777, 20.139], [6.127, 1.975, 20.1], [5.975, 7.175, 19.972], [11.048, 9.898, 18.604], [0.794, 4.483, 18.891], [7.665, 8.404, 20.254], [0.674, 6.996, 24.168], [4.174, 1.746, 24.174], [2.424, 4.5, 22.41], [7.695, 9.81, 18.763], [4.361, 9.999, 18.696], [9.425, 9.754, 22.408], [2.425, 1.773, 22.22], [9.426, 7.025, 22.214], [9.423, 3.033, 23.794], [0.674, 9.438, 24.226], [9.455, 2.037, 20.158], [7.67, 4.184, 24.221], [5.92, 1.771, 22.214], [7.674, 1.744, 24.165], [9.37, 7.167, 20.074], [2.37, 7.194, 20.178], [5.923, 7.022, 22.216], [8.048, 5.878, 16.496], [5.921, 3.034, 23.795], [9.422, 4.503, 22.406], [9.429, 1.774, 22.212], [0.672, 5.619, 22.699], [2.426, 7.022, 22.216], [7.673, 0.368, 22.699], [0.652, 0.574, 20.559], [4.173, 4.187, 24.227], [6.031, 8.608, 18.289], [7.672, 5.62, 22.699], [4.173, 0.369, 22.705], [0.716, 5.831, 20.622], [7.612, 0.558, 20.573], [4.025, 8.418, 19.906], [5.861, 5.164, 15.117], [4.241, 0.912, 20.476], [2.426, 9.748, 22.408], [9.424, 8.286, 23.796], [2.664, 3.375, 18.984], [4.173, 6.995, 24.171], [0.673, 1.745, 24.171], [5.921, 4.501, 22.405], [4.203, 5.849, 20.491], [7.674, 9.436, 24.225], [7.673, 2.59, 17.062], [9.606, 2.262, 15.215], [3.51, 4.816, 16.6], [9.598, 5.7, 18.709], [6.39, 1.102, 15.683], [10.952, 0.673, 16.991], [6.756, 1.879, 13.742], [0.835, 4.755, 16.77], [8.235, 10.623, 16.688], [6.104, 9.426, 15.183], [7.975, 5.547, 14.015], [10.089, 6.842, 16.732], [6.242, 7.169, 16.158], [2.305, 5.993, 18.621], [6.027, 0.661, 18.506], [2.758, 8.494, 15.989], [0.551, 7.625, 13.458], [9.371, 1.644, 16.786], [7.61, 4.477, 18.186], [4.705, 2.375, 15.869], [1.687, 6.725, 15.469], [2.334, 9.011, 14.378], [0.742, 8.346, 20.039], [9.919, 2.968, 18.234], [9.345, 0.526, 18.859], [1.38, 8.51, 17.275], [7.652, 9.927, 13.059]]}, "run_times": ["melt and quench of 2 cells with the learned potential PET-MAD, 64 runs (167 atoms): 2,083 to 6,681 s each on 4 vCPUs (AMD EPYC, Intel Xeon).", "r²SCAN relaxation, 128 runs (167 atoms): 107 to 625 s each on 16 vCPUs (AMD EPYC, Intel Xeon).", "HSE06 single point, 4 runs (167 atoms): 434 to 575 s each on 16 vCPUs (AMD EPYC)."]}